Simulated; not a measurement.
{"formula": "CsTbS2", "space_group": "R-3m", "property": "orbital make-up of the electronic states", "method": {"name": "r²SCAN+rVV10, with Löwdin's projections of the states", "program": "our DFT code", "known_error": "In our tests on 61 crystals, our DFT code and VASP agreed within 0.05 eV on a centre and 1 point on a share nine times in ten, but another choice of orbitals often changes a share by 10 to 60% of itself, and typically moves a centre by 0.1 eV, or by 0.3 for an early metal's d and 0.7 for a metal's p."}, "notes": ["Our DFT code projects the states on free atoms' orbitals, made orthogonal by Löwdin's method, and our own script averages over energy, so counts and shares are approximate.", "A shell's centre is the mean energy of the middle 80% of its filled states, over all its element's atoms, and its marks are the means around their 10% and 90% points. Its count includes its share of the bonds, so a formally empty shell has one too.", "Energies are from the valence-band top, and states are counted down to −17 eV. A shell may have gaps between its marks, so its centre is a mean and needn't be a level. Weight in a distant band can pull a mark far out, and the centre too.", "The shares of the highest filled and the lowest empty state are means over any states that are degenerate with them. Those within 0.3 eV can differ, since a flatter band nearby can outweigh that state.", "The rest of the states lies in shells that aren't named, such as most elements' outer s, or in no orbital, as between the atoms. Most metals' empty p shells aren't projected on, so their neighbours' counts and shares take in part of that weight.", "The empty d shell of Cs isn't projected on, so the other atoms' shares take in part of that weight.", "The d shell of Tb is wide enough to take in part of the neighbours' states, so its weight in the filled states can be too high.", "These states are calculated without spin–orbit coupling, which would split Cs 5p.", "The remaining notes are on the crystal's structure and ground state.", "Tb is calculated as trivalent, with its 4f electrons held in the core, so their moment and levels are left out. Its PAW file is pslibrary's, regenerated with an added f projector that was set by agreement with VASP.", "The gap in r²SCAN+rVV10 is usually too narrow, but the 4f levels that are left out, above all Pr's and Tb's, can really lie inside a wide gap, and make the real one narrower still."], "values": {"filled_shells": {"Cs 5p": {"electrons_per_atom": 6.0, "centre_eV": -7.97, "lower_mark_eV": -8.6, "upper_mark_eV": -7.6}, "Tb 5d": {"electrons_per_atom": 1.8, "centre_eV": null, "lower_mark_eV": null, "upper_mark_eV": -1.0}, "S 3p": {"electrons_per_atom": 4.9, "centre_eV": -1.37, "lower_mark_eV": -2.4, "upper_mark_eV": -0.4}}, "shares_within_0.3_eV_of_the_valence_band_top_percent": {"S 3p": 94, "Tb 5d": 2, "the rest": 4}, "shares_within_0.3_eV_of_the_conduction_band_bottom_percent": {"Tb 5d": 59, "S 3p": 6, "the rest": 35}, "shares_of_the_highest_filled_state_percent": {"S 3p": 98, "the rest": 2}, "shares_of_the_lowest_empty_state_percent": {"Tb 5d": 59, "S 3p": 5, "the rest": 36}}, "structure": {"cell": {"a": 4.073, "c": 24.077}, "sites": [["Cs", "3a", 0, 0, 0], ["Tb", "3b", 0, 0, 0.5], ["S", "6c", 0, 0, 0.2279]], "relaxed_in": "r²SCAN+rVV10", "starting_structure": "a calculated one from the Materials Project"}, "ground_state": {"method": "r²SCAN+rVV10", "program": "our DFT code", "energy_above_hull_meV_per_atom": 0, "magnetic_order_without_4f_moments": "none"}, "notes_on_the_results": {"notes": ["Part of Tb 5d lies far down, among the s bands, which pull its lower mark down to −11.1 eV, and can pull its centre too, which comes out at −2.78 eV, so neither is given as a value.", "The highest energy at which Cs 5p holds most of the states is −7.48 eV, and the next band begins 4.40 eV above that."]}, "run_times": {"this_property": ["Our DFT code, r²SCAN+rVV10 single point with density of states (4 atoms, 7×7×7 k-mesh, 16×16×16 k-mesh for the density of states): 11 s on 16 vCPUs (AMD EPYC)."]}}